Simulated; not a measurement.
{"formula": "C34H18O20Sr5", "space_group": "P-1", "property": "Bader charges", "method": {"name": "r²SCAN+rVV10, with Bader's analysis of the density", "program": "our DFT code", "known_error": "In our tests on over 100 crystals, our DFT code's and VASP's mean charges of an element differed by 0.01 e in the median, and by about 0.3 e at most, in perchlorates, where our DFT code's match a calculation with all the electrons."}, "notes": ["Sites are numbered by element in the order of the structure's list, and are given only where an element's atoms differ by 0.05 e or more.", "A Bader charge is not an oxidation state: in a salt it's usually smaller, and in an alloy it also counts how the atoms share the space.", "Our own script averages the atoms' charges, and gives any maximum of the density on a bond between two like atoms of a non-metal or metalloid to those atoms.", "The remaining notes are on the crystal's structure and ground state.", "The gap in r²SCAN+rVV10 is typically 20 to 30% too narrow, by our tests."], "values": {"mean_charges_e": {"Sr": 1.7, "H": 0.06, "C": 0.49, "O": -1.31}, "charges_of_unlike_sites_e": {"H1": 0.06, "H2": 0.07, "H3": 0.05, "H4": 0.07, "H5": 0.05, "H6": 0.08, "H7": 0.03, "H8": 0.09, "H9": 0.06, "C1": -0.03, "C2": 1.71, "C3": -0.03, "C4": -0.02, "C5": -0.01, "C6": -0.01, "C7": -0.04, "C8": 1.77, "C9": 1.73, "C10": 1.71, "C11": 1.72, "C12": -0.02, "C13": -0.03, "C14": -0.03, "C15": -0.05, "C16": -0.02, "C17": -0.02}, "mean_basin_volumes_Å3": {"Sr": 16.8, "H": 6.6, "C": 9.1, "O": 15.5}}, "structure": {"cell": {"a": 6.954, "b": 10.148, "c": 12.322, "alpha": 91.33, "beta": 89.66, "gamma": 104.2}, "sites": [["Sr", "1a", 0, 0, 0], ["Sr", "2i", 0.1247, 0.3787, 0.1169], ["Sr", "2i", 0.4315, 0.7898, 0.0553], ["H", "2i", -0.0242, 0.1832, 0.6701], ["H", "2i", 0.0758, 0.3114, 0.4973], ["H", "2i", 0.1111, 0.8757, 0.6317], ["H", "2i", 0.1901, 0.1529, 0.3756], ["H", "2i", 0.2644, 0.8266, 0.4574], ["H", "2i", 0.3052, 0.5359, 0.5063], ["H", "2i", 0.3699, 0.6419, 0.3557], ["H", "2i", 0.4303, 0.641, 0.6842], ["H", "2i", 0.3846, 0.1855, 0.5471], ["C", "2i", 0.0724, 0.285, 0.6711], ["C", "2i", 0.0831, 0.2616, 0.8699], ["C", "2i", 0.1298, 0.3547, 0.5759], ["C", "2i", 0.1406, 0.344, 0.7714], ["C", "2i", 0.2594, 0.4827, 0.5807], ["C", "2i", 0.2649, 0.8706, 0.6285], ["C", "2i", 0.2681, 0.4745, 0.7765], ["C", "2i", 0.2797, 0.92, 0.8279], ["C", "2i", 0.2963, 0.5719, 0.2898], ["C", "2i", 0.31, 0.1015, 0.1758], ["C", "2i", 0.3273, 0.5507, 0.8817], ["C", "2i", 0.3288, 0.5417, 0.6803], ["C", "2i", 0.3508, 0.8426, 0.5315], ["C", "2i", 0.3418, 0.1439, 0.3763], ["C", "2i", 0.3757, 0.892, 0.7238], ["C", "2i", 0.4262, 0.1151, 0.2782], ["C", "2i", 0.4519, 0.1642, 0.4712], ["O", "2i", 0.0888, 0.8146, 0.1245], ["O", "2i", 0.1521, 0.1408, 0.1759], ["O", "2i", 0.1918, 0.5473, 0.9528], ["O", "2i", 0.1948, 0.457, 0.3138], ["O", "2i", 0.205, 0.8214, 0.8887], ["O", "2i", 0.2115, 0.2677, 0.9442], ["O", "2i", 0.2736, 0.0406, 0.848], ["O", "2i", 0.3235, 0.6153, 0.1938], ["O", "2i", 0.3738, 0.0515, 0.091], ["O", "2i", 0.5008, 0.6222, 0.8942]], "relaxed_in": "r²SCAN+rVV10", "starting_structure": "a measured one from the Crystallography Open Database"}, "ground_state": {"method": "r²SCAN+rVV10", "program": "our DFT code", "energy_above_hull_meV_per_atom": 165, "magnetic_order": "none"}, "notes_on_the_results": {"notes": ["The basins leave out 3% of the cell, where the density is under 0.001 electrons per bohr³."]}, "run_times": {"this_property": ["Our DFT code, r²SCAN+rVV10 single point with Bader charges (77 atoms, 60 k-points): 44 s on 16 vCPUs (AMD EPYC)."]}}